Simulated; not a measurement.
{"formula": "Ca2ScSbO6", "space_group": "P2_1/c", "property": "Seebeck coefficient against doping and temperature", "of": {"carriers": "electrons"}, "method": {"name": "Boltzmann equation at a constant relaxation time, on HSE06's bands with spin–orbit coupling, as our own script fitted them to its levels and r²SCAN's", "program": "The DFT code and BoltzTraP2 26.3.1"}, "notes": ["BoltzTraP2 interpolated the bands from 260 k-points that symmetry leaves distinct, and misses further points near the edges by about 2 meV.", "Each mass is that of one parabolic band with as many electrons and the same conductivity or Seebeck coefficient.", "The values without an axis are for grains of all orientations side by side. In so low a symmetry the axes are the conductivity's principal ones, which are found anew at each doping and temperature.", "While one sign of carrier conducts, the coefficient depends on how the relaxation time changes with energy, and not on its length. The second set of values has scattering in proportion to the density of states, which in doped crystals missed measurements by more, nearly always falling short, and sometimes had the wrong sign.", "Doping only moves the Fermi level in the static crystal's bands, which is crude at 10²¹ per cm³. Phonon drag and polarons are left out, and whether the crystal can be so doped or so heated isn't calculated.", "The remaining notes are on the crystal's structure and ground state.", "The gap in r²SCAN is typically 20 to 30% too narrow, by our tests."], "caution": "Some of these results are doubtful; see the notes after them.", "values": {"net_doping_per_cm3": [1e+18, 1e+19, 1e+20, 1e+21], "seebeck_coefficient_microvolt_per_K": {"300 K": [-469, -277, -132, -50], "600 K": [-605, -409, -230, -96], "900 K": [-681, -484, -293, -132]}, "seebeck_coefficient_with_scattering_by_density_of_states_microvolt_per_K": {"300 K": [-400, -208, -51, -19], "600 K": [-501, -305, -129, -41], "900 K": [-573, -376, -191, -66]}, "seebeck_coefficient_by_axis_microvolt_per_K": {"best conducting": {"300 K": [-470, -277, -130, -51], "600 K": [-603, -407, -228, -97], "900 K": [-680, -483, -292, -132]}, "second": {"300 K": [-467, -275, -129, -47], "600 K": [-600, -404, -225, -92], "900 K": [-676, -478, -288, -129]}, "third": {"300 K": [-472, -280, -138, -51], "600 K": [-612, -416, -237, -97], "900 K": [-688, -490, -299, -135]}}, "conductivity_over_relaxation_time_1e18_per_ohm_m_s": {"300 K": [0.037, 0.37, 3.6, 31], "600 K": [0.035, 0.35, 3.4, 30], "900 K": [0.033, 0.33, 3.2, 29]}, "conductivity_over_relaxation_time_by_axis_1e18_per_ohm_m_s": {"best conducting": {"300 K": [0.045, 0.44, 4.3, 36], "600 K": [0.042, 0.41, 4.0, 35], "900 K": [0.038, 0.38, 3.8, 34]}, "second": {"300 K": [0.038, 0.38, 3.6, 30], "600 K": [0.035, 0.35, 3.4, 28], "900 K": [0.032, 0.32, 3.1, 27]}, "third": {"300 K": [0.029, 0.29, 2.9, 28], "600 K": [0.029, 0.29, 2.9, 27], "900 K": [0.028, 0.28, 2.7, 25]}}, "fermi_level_above_the_conduction_band_bottom_eV": {"300 K": [-0.07, -0.01, 0.09, 0.28], "600 K": [-0.21, -0.09, 0.05, 0.26], "900 K": [-0.38, -0.21, -0.02, 0.24]}, "conductivity_mass_in_electron_masses": {"300 K": [0.75, 0.76, 0.78, 0.9], "600 K": [0.8, 0.8, 0.82, 0.93], "900 K": [0.87, 0.87, 0.88, 0.98]}, "seebeck_mass_in_electron_masses": {"300 K": [0.83, 0.85, 1.1, 1.7], "600 K": [1.2, 1.2, 1.3, 1.7], "900 K": [1.4, 1.4, 1.5, 1.7]}, "highest_power_factor_over_relaxation_time_1e10_W_per_m_K2_s": {"300 K": 8.9, "600 K": 28, "900 K": 50}, "doping_at_that_power_factor_per_cm3": {"300 K": 4e+20, "600 K": 7e+20, "900 K": 1e+21}, "seebeck_coefficient_at_that_power_factor_microvolt_per_K": {"300 K": -81, "600 K": -111, "900 K": -134}, "with_a_coefficient_of_at_least_100_microvolt_per_K": {"highest_power_factor_over_relaxation_time_1e10_W_per_m_K2_s": {"300 K": 8.3}, "doping_at_that_power_factor_per_cm3": {"300 K": 2e+20}, "seebeck_coefficient_at_that_power_factor_microvolt_per_K": {"300 K": -101}}, "gap_of_these_bands_eV": 5.78}, "structure": {"cell": {"a": 5.49, "b": 5.643, "c": 9.582, "beta": 124.96}, "sites": [["Ca", "4e", 0.2624, 0.05, 0.7497], ["Sc", "2a", 0, 0, 0], ["Sb", "2d", 0.5, 0, 0.5], ["O", "4e", 0.1615, 0.0329, 0.2574], ["O", "4e", 0.2583, 0.6974, 0.049], ["O", "4e", 0.3582, 0.211, 0.0519]], "relaxed_in": "r²SCAN", "starting_structure": "a calculated one from the Materials Project"}, "ground_state": {"method": "r²SCAN", "program": "dft", "energy_above_hull_meV_per_atom": 0, "magnetic_order": "none"}, "notes_on_the_results": {"notes": ["The bands are r²SCAN's, corrected by a fit to HSE06's own levels at 38 k-points. Near the edges the fit misses a point that is left out of it by about 6 meV, on average.", "The bands have a gap of 5.78 eV, against a gap of 4.60 eV in r²SCAN with spin–orbit coupling.", "Within 0.3 eV of their bottom, the conduction bands have minima at Γ (one valley) and at the zone-boundary point k = (0.5, 0.5, −0.5) (one valley, shared by 2 bands, 0.11 eV higher). Here k is in the reciprocal axes of the conventional cell. Near the valence band's top the fit misses one of HSE06's own levels by 25 meV. Valleys with a barrier of under 15 meV between them count as one.", "The highest power factor is sought among the dopings of 10¹⁷ to 10²¹ per cm³ that give the coefficient the carriers' own sign, and leave the Fermi level within 0.5 eV of the gap. At 300 K its coefficient is under 100 μV/K in size, so the carriers' own conduction of heat would leave a poor thermoelectric."], "on_the_method": {"known_error": "In our only tests with gaps over 1 eV in r²SCAN, on three oxides and TiCoSb, whose gaps reach 2.2 eV, it fell short of all 14 measured coefficients, typically by a third."}}, "run_times": {"this_property": ["r²SCAN+SOC single point with band energies, 7 runs (20 atoms, 36 k-points): from 18 s (bands at 8 k-points) to 55 s (bands at 74 k-points) on 16 vCPUs (AMD EPYC), summing to 4.4 min.", "Gaussian-process model of a hybrid's correction to the bands, 3 runs: 2 to 3 s each on 4 vCPUs (AMD EPYC), summing to 7 s.", "HSE06+SOC single point with band energies, 3 runs (20 atoms, 18 k-points, light settings): from 2.4 min (bands at 9 k-points) to 3.0 min (bands at 12 k-points) on 16 vCPUs (AMD EPYC), summing to 8.0 min.", "BoltzTraP2, band interpolation and Boltzmann transport (20 atoms, 19 bands, 260 irreducible k-points): 8 s on 4 vCPUs (AMD EPYC).", "BoltzTraP2, band interpolation and search for valleys (20 atoms, 19 bands, 260 irreducible k-points): 3 s on 4 vCPUs (AMD EPYC).", "Together these used 3.3 vCPU-hours."]}}